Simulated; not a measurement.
{"formula": "SnReO4Cl", "space_group": "Pmn2_1", "property": "electric field gradients and quadrupole couplings", "method": {"name": "r²SCAN+rVV10", "program": "dft", "known_error": "In our tests on 74 crystals, 83 quadrupole couplings of various elements lay typically 10% from the measured ones, and within 25% four times in five, though small ones can be far off."}, "notes": ["The gradients are for atoms at rest. Vzz is the tensor's principal value of largest size. A coupling is the size of eQVzz/h, for the isotope's tabulated quadrupole moment Q (Stone, IAEA, INDC(NDS)-0833, 2021). A site's number counts its element's sites in the structure's order. The gradients are calculated with harder PAW data than usual, which can change the gradients at elements other than Re by about a tenth.", "Spin–orbit coupling is left out, which can move the gradients at and beside Sn and Re. In our tests it moved some heavy elements' by next to nothing, and Bi's in Bi₂Se₃ by over half.", "The remaining notes are on the crystal's structure and ground state.", "The gap in r²SCAN+rVV10 is typically 20 to 30% too narrow, by our tests."], "values": {"sites": {"Sn": {"Vzz_1e21_V_per_m2": -14.3, "asymmetry": 0.39}, "Re": {"Vzz_1e21_V_per_m2": 12.3, "asymmetry": 0.1, "Vzz_axis": "towards a neighbouring O", "isotope": "187Re", "quadrupole_coupling_size_MHz": 579, "highest_NQR_line_MHz": 173}, "O1": {"Vzz_1e21_V_per_m2": 2.72, "asymmetry": 0.68, "isotope": "17O", "quadrupole_coupling_size_MHz": 1.68, "highest_NQR_line_MHz": 0.469}, "O2": {"Vzz_1e21_V_per_m2": 2.92, "asymmetry": 0.55, "isotope": "17O", "quadrupole_coupling_size_MHz": 1.81, "highest_NQR_line_MHz": 0.515}, "O3": {"Vzz_1e21_V_per_m2": 5.61, "asymmetry": 0.17, "isotope": "17O", "quadrupole_coupling_size_MHz": 3.47, "highest_NQR_line_MHz": 1.04}, "Cl": {"Vzz_1e21_V_per_m2": 8.47, "asymmetry": 0.57, "isotope": "35Cl", "quadrupole_coupling_size_MHz": 16.7, "highest_NQR_line_MHz": 8.81}}}, "structure": {"cell": {"a": 5.675, "b": 9.383, "c": 4.524}, "sites": [["Sn", "2a", 0, 0.1755, 0], ["Re", "2a", 0, 0.6343, 0.0558], ["O", "2a", 0, 0.4599, 0.1705], ["O", "2a", 0, 0.6312, 0.6783], ["O", "4b", 0.2555, 0.7229, 0.1685], ["Cl", "2a", 0, 0.9629, 0.6349]], "relaxed_in": "r²SCAN+rVV10", "starting_structure": "a calculated one, made by putting other elements into a structure from the Materials Project or the Crystallography Open Database and relaxing it with the learned potential PET-OMat"}, "ground_state": {"method": "r²SCAN+rVV10", "program": "dft", "energy_above_hull_meV_per_atom": 97, "magnetic_order": "none"}, "notes_on_the_results": {"notes": ["Among the atoms of Re, Vzz lies along 2 different directions.", "By Löwdin's projections, Re's d orbitals hold 4.58 electrons, and dxy + dx²−y² − (dxz + dyz)/2 − dz² is 0.00, with z along the axis of Vzz. These counts move charge from anions to cations, so they compare only between sites with like neighbours, and to about 0.03 electron. A positive imbalance makes Vzz more positive, but uneven p orbitals, which aren't counted, often outweigh it."]}, "run_times": {"this_property": ["r²SCAN+rVV10 single point with electric field gradients (14 atoms, 150 k-points, 800 eV cutoff): 2.5 min on 4 vCPUs (Intel Xeon).", "r²SCAN+rVV10 single point (14 atoms, 150 k-points): 55 s on 4 vCPUs (Intel Xeon).", "Together these used 14 vCPU-minutes."]}}